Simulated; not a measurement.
{"formula": "Li2MgZrO4", "space_group": "I-4m2", "property": "band gap", "method": {"name": "HSE06, without phonons or spin–orbit coupling, but for the values that name the coupling", "program": "dft", "known_error": "In our tests on crystals other than halides to which it gave 4 to 6 eV, HSE06 missed 14 measured band gaps by 0.4 eV on average, nearly always too narrow, and 28 edges of absorption by as much, either way."}, "notes": ["Coordinates of k are in the reciprocal axes of the conventional cell."], "structure": {"cell": {"a": 4.209, "c": 8.955}, "sites": [["Li", "2a", 0, 0, 0], ["Li", "2c", 0, 0.5, 0.25], ["Mg", "2b", 0, 0, 0.5], ["Zr", "2d", 0, 0.5, 0.75], ["O", "4e", 0, 0, 0.2637], ["O", "4f", 0, 0.5, 0.5186]], "relaxed_in": "r²SCAN", "starting_structure": "a calculated one from the Materials Project"}, "values": {"band_gap_eV": 4.71, "gap_type": "indirect", "valence_top_at": "zone-boundary point k = (0.5, 0.5, 0.5)", "conduction_bottom_at": "Γ", "least_direct_gap_eV": 4.93, "least_direct_gap_at": "Γ", "band_gap_with_spin_orbit_eV": 4.71}, "ground_state": {"method": "r²SCAN", "program": "dft", "energy_above_hull_meV_per_atom": 15, "band_gap_eV": 3.68, "magnetic_order": "none"}, "notes_on_the_results": {"notes": ["Spin–orbit coupling doesn't change the gap in r²SCAN on this structure, and so is taken not to change HSE06's."]}, "run_times": {"this_property": ["HSE06 single point with band energies (8 atoms, 75 k-points, bands at 4 k-points): 15 s on 16 vCPUs (AMD EPYC 7R43).", "r²SCAN+SOC single point with band energies (8 atoms, 128 k-points, with a search for the band edges over many further k-points): 6 s on 16 vCPUs (AMD EPYC).", "Together these used 5.6 vCPU-minutes.", "Of these, the runs added for a study of the band edges with spin–orbit coupling (methods run: r²SCAN+SOC) used 96 vCPU-seconds.", "A calculation may also rest on runs that weren't added for it."]}}